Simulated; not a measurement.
{"material": "amorphous Sb₁₂Ge₁₁As₆Te₇₁", "nominal_atomic_percent": {"As": 6.0, "Ge": 11.0, "Sb": 12.0, "Te": 71.0}, "how_its_cells_were_made": "A learned potential (a NEP) cooled 6 melts of about 100 atoms (starting temperature 1200 K) at 0.7 K/ps, under 0.3 GPa, and another, PET-MAD, annealed them. VASP, in r²SCAN+rVV10 without spin, then relaxed each glass's atoms and volume at 0 K. The melts were cooled under a load, which was chosen to bring six trial glasses near their measured densities. So fast a quench leaves more disorder than a real glass has, and the composition may really crystallise or unmix.", "cell": "Number 3 of 6. One cell's values scatter about the glass's.", "atoms_in_the_cell": {"As": 6, "Ge": 11, "Sb": 12, "Te": 71}, "structure": {"method": "A learned potential's quench, last relaxed in r²SCAN+rVV10 by our DFT code.", "cubic_cell_side_angstrom": 15.156, "positions_angstrom": {"As": [[12.97, 8.02, 12.76], [4.38, 5.11, 8.1], [0.25, 8.75, 4.55], [2.73, 8.36, 10.23], [10.19, 9.09, 6.45], [7.87, 0.38, 12.57]], "Ge": [[3.67, 1.71, 1.71], [6.6, 14.26, 2.14], [7.08, 7.01, 0.08], [11.04, 9.99, 10.61], [2.03, 2.73, 5.38], [14.4, 5.46, 14.99], [5.33, 13.0, 5.73], [13.21, 7.37, 6.92], [6.3, 9.83, 13.58], [6.29, 5.44, 4.55], [15.08, 1.32, 1.78]], "Sb": [[7.94, 3.93, 8.94], [1.48, 7.02, 2.79], [8.89, 12.48, 15.02], [8.27, 12.3, 7.87], [5.48, 0.44, 8.57], [14.35, 12.69, 4.07], [2.23, 14.77, 14.05], [13.34, 13.61, 14.46], [8.25, 3.65, 1.3], [10.14, 4.02, 12.87], [4.88, 8.99, 4.01], [4.27, 11.64, 9.3]], "Te": [[13.13, 14.39, 2.07], [11.0, 13.59, 5.44], [1.25, 1.22, 8.54], [9.11, 13.88, 2.47], [5.9, 1.46, 3.06], [13.37, 8.76, 10.22], [4.1, 1.95, 14.29], [8.1, 11.12, 12.19], [9.06, 5.8, 10.75], [0.78, 7.36, 6.82], [6.56, 13.48, 10.17], [2.04, 10.66, 5.12], [9.01, 0.77, 10.16], [10.98, 13.48, 8.19], [11.9, 10.76, 2.74], [12.94, 4.18, 1.6], [3.5, 8.49, 1.54], [4.94, 12.53, 3.21], [11.6, 6.3, 8.85], [4.09, 11.24, 13.1], [3.81, 1.4, 10.76], [11.06, 8.2, 3.37], [5.35, 4.13, 10.38], [13.12, 5.39, 12.67], [14.88, 1.01, 14.1], [7.48, 2.86, 13.31], [2.4, 3.67, 2.83], [1.0, 5.1, 9.73], [9.34, 2.09, 4.71], [6.78, 6.07, 7.37], [6.08, 7.35, 12.85], [9.08, 9.48, 8.92], [7.36, 14.56, 6.1], [11.77, 11.0, 15.15], [2.12, 14.76, 2.09], [5.76, 5.18, 1.41], [1.73, 10.23, 8.66], [14.3, 15.02, 7.29], [0.72, 15.1, 4.76], [13.68, 13.28, 11.03], [9.2, 11.23, 5.19], [2.4, 9.08, 12.84], [11.02, 12.47, 11.54], [6.15, 13.75, 14.8], [7.54, 7.84, 4.02], [4.51, 3.06, 6.45], [0.26, 4.55, 6.26], [12.22, 2.24, 7.73], [5.7, 10.7, 6.97], [2.33, 14.1, 11.3], [1.53, 4.22, 14.4], [14.99, 2.72, 10.39], [13.05, 6.52, 4.39], [3.4, 14.0, 7.29], [0.61, 12.12, 14.57], [5.25, 8.89, 9.98], [9.22, 4.72, 3.82], [12.03, 1.47, 5.01], [2.19, 5.77, 12.27], [7.15, 9.52, 0.92], [10.11, 14.84, 13.8], [11.38, 2.34, 0.23], [14.97, 11.06, 12.09], [14.77, 7.89, 0.69], [9.51, 5.97, 0.12], [12.64, 9.96, 6.82], [10.48, 4.46, 7.1], [11.34, 2.11, 10.9], [10.35, 8.58, 12.68], [3.78, 6.73, 5.19], [1.1, 11.23, 2.56]]}}, "density": {"method": "The volume that VASP's r²SCAN+rVV10 gave after the learned potential's quench.", "known_error": "It was about 4% under the measured density in 32 chalcogenide glasses and films.", "g_per_cm3": 5.61}, "thermal_conductivity": {"method": "Calculated by the harmonic theory of Allen and Feldman, in r²SCAN+rVV10 without spin, by our plane-wave PAW DFT code. That relaxed the cell's atoms again at its volume, to 0.003 eV/Å, and found its force constants by perturbation theory, at 300 eV and Γ. They were interpolated to 4×4×4 wavevectors. The long-ranged forces of the Born charges are left out in this cell, where the filled and empty levels at that k-point, which may be a defect's, lie within 0.5 eV, and the levels there are smeared by 0.05 eV. A mode's diffusivity sums its couplings to the others by the heat flux, and we gave that sum's delta function a Gaussian's standard deviation of 0.27 meV, which is four spacings of the lower half of the modes. The modes have Bose–Einstein statistics, and the structure is frozen at every temperature. Anharmonicity, the long free paths of sound waves, any electrons' heat and a film's interfaces are left out.", "known_error": "It usually reads low, and it failed its check on changes. For about 35 chalcogenide glasses and films at room temperature, it gave a median of about 0.75 of the measured value, and 0.6 to 1.15 for eight in ten. Most bulk selenides read about 0.7, as did Ge₂Sb₂Te₅, the best-measured film, while one laboratory's films and two Te-rich glasses mostly read high. It followed the changes among bulk Ge–Ga–Se glasses, but among like tellurides it did worse than assuming none. Other temperatures are unchecked, and many such glasses soften or crystallise below 600 K.", "cautions": ["Some of these results are doubtful; see the notes after them."], "at_300_k_w_per_m_k": 0.143, "along_x_y_and_z_at_300_k_w_per_m_k": [0.14, 0.133, 0.156], "by_temperature_w_per_m_k": {"100 K": 0.136, "150 K": 0.14, "200 K": 0.142, "250 K": 0.143, "300 K": 0.143, "400 K": 0.143, "500 K": 0.144, "600 K": 0.144}, "notes_on_the_results": {"cautions": ["In this cell, some interpolated modes away from Γ are imaginary, and are left out."]}}, "run_times": ["r²SCAN+rVV10 relaxation, perturbation theory and Allen–Feldman sums in our DFT code (100 atoms): 3,072 s on 16 vCPUs (AMD EPYC)."]}